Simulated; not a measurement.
{"formula": "Pt5GeSb", "space_group": "P4/mmm", "property": "relaxed structure and formation energy", "method": {"name": "r²SCAN", "program": "our DFT code", "known_error": "On alloys and other crystals with few anions or none in our tests, it missed measured formation enthalpies by 0.05 eV per atom and volumes by 1.5% on average. Its competing phases and elements may have used any of our builds. Put on one zero, their energies agreed within 0.13 meV per atom in nine of ten, but about one magnetic run in fifty ended in another state."}, "notes": ["A learned potential took the relaxation's first steps, and DFT finished it. No distortion of lower symmetry was looked for, except any that an order of spins or orbitals brings, so the crystal may be unstable against one.", "The values with spin–orbit coupling rest on a further run, with no atom moved. All the others leave it out. In our tests on six compounds, our DFT code and VASP differed by 0.01 eV per atom on average in the coupling's effect on the formation energy.", "The hull is built from a list of measured and predicted phases of these elements, in the same method. Most of those were relaxed by a learned potential and then loosely by DFT, which in a few left the potential's cell as it was.", "In our tests the cohesive energies of 22 transition metals missed by 0.4 eV per atom on average, and a compound carries its elements' errors in proportion.", "The states at the Fermi level are averaged over about 0.1 eV.", "A label such as Pt1 counts that element's sites, in the structure's order.", "The formation energy is relative to fcc Pt, diamond Ge and rhombohedral Sb.", "Our list of phases has no other structure of this formula, so none was compared."], "values": {"formation_energy_eV_per_atom": -0.279, "energy_above_hull_meV_per_atom": 56, "cohesive_energy_eV_per_atom": 5.25, "band_gap_eV": 0.0, "states_at_fermi_level_per_eV_per_atom": 0.47, "unenhanced_sommerfeld_coefficient_mJ_per_K2_per_mol_of_atoms": 1.1, "density_g_per_cm3": 16.74, "volume_Å3_per_atom": 16.58, "magnetic_order": "none", "formation_energy_with_spin_orbit_eV_per_atom": -0.227, "band_gap_with_spin_orbit_eV": 0.0, "states_at_fermi_level_with_spin_orbit_per_eV_per_atom": 0.51, "dimensions_of_bonding": 3, "is_polar": false, "nearest_neighbours_Å": {"Pt–Ge": 2.52, "Pt–Sb": 2.83}, "neighbours": {"Pt1": "4 Sb at 2.83 Å and 8 Pt at 2.90 Å [cuboctahedron]", "Pt2": "2 Ge at 2.52 Å (105° apart), 7 Pt (4 at 2.83, 2 at 2.90 and 1 at 3.06 Å) and 2 Sb at 2.90 Å", "Ge": "8 Pt at 2.52 Å [cube]", "Sb": "12 Pt (4 at 2.83 and 8 at 2.90 Å) [cuboctahedron]"}, "shortest_distances_of_other_pairs_Å": {"Ge–Ge": 4.0, "Sb–Sb": 4.0}, "lowest_mixture_of_other_formulas": [{"formula": "Pt5Sb2", "space_group": "Cmcm", "share_of_atoms": 0.5, "formation_energy_eV_per_atom": -0.302, "structure_is_by_analogy": true}, {"formula": "Pt2Ge", "space_group": "I4/mmm", "share_of_atoms": 0.429, "formation_energy_eV_per_atom": -0.428, "structure_is_by_analogy": true}, {"formula": "Pt", "share_of_atoms": 0.071}], "energy_above_that_mixture_meV_per_atom": 56}, "structure": {"cell": {"a": 3.996, "c": 7.267}, "sites": [["Pt", "1a", 0, 0, 0], ["Pt", "4i", 0, 0.5, 0.2894], ["Ge", "1b", 0, 0, 0.5], ["Sb", "1c", 0.5, 0.5, 0]], "relaxed_in": "r²SCAN", "before_relaxation": {"source": "a calculated one, made by putting other elements into a structure from the Materials Project or the Crystallography Open Database and relaxing it with the learned potential PET-OMat", "space_group": "P4/mmm", "cell": {"a": 4.021, "c": 7.386}, "sites": [["Pt", "1a", 0, 0, 0], ["Pt", "4i", 0, 0.5, 0.2886], ["Ge", "1b", 0, 0, 0.5], ["Sb", "1c", 0.5, 0.5, 0]]}}, "notes_on_the_results": {"notes": ["The relaxed crystal is itself among the listed phases, one built by analogy.", "No lower state came from starting with parallel spins."]}, "run_times": {"relaxation_and_ground_state": ["Our DFT code, r²SCAN single point, 5 runs (7 atoms): from 9 s (294 k-points, light settings) to 17 s (810 k-points) on 4 vCPUs (AMD EPYC), summing to 58 s.", "Our DFT code, r²SCAN relaxation (7 atoms, 405 k-points, 5 steps): 13 s on 4 vCPUs (AMD EPYC).", "Our DFT code, r²SCAN relaxation (7 atoms, 810 k-points, 4 steps): 9 s on 16 vCPUs (AMD EPYC).", "Our DFT code, r²SCAN single point with band energies (7 atoms, 384 k-points, bands at 175 k-points): 14 s on 4 vCPUs (AMD EPYC).", "Our DFT code, r²SCAN single point with density of states (7 atoms, 144 k-points, 1,152-point k-mesh for the density of states): 16 s on 4 vCPUs (AMD EPYC).", "Our DFT code, r²SCAN+SOC single point with density of states (7 atoms, 144 k-points, 1,152-point k-mesh for the density of states): 14 s on 16 vCPUs (AMD EPYC).", "Together these used 13 vCPU-minutes."]}}